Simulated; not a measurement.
{"formula": "NiRh6Ga5", "space_group": "Immm", "property": "plasma frequency and Fermi velocity", "method": {"name": "r²SCAN", "program": "The DFT code and BoltzTraP2 26.3.1", "known_error": "In our tests on 28 metals, its plasma frequencies missed the measured ones by 13% in the median and were mostly too high, most of all in the magnets Fe and FeSn, at 1.7 and 2.6 times the measured."}, "notes": ["BoltzTraP2 interpolated the bands from 2032 irreducible k-points. The sums over the Fermi surface are at 300 K, without spin–orbit coupling. The plasma frequency is Drude's, unscreened. All electrons are taken to have one mean free path λ, which isn't calculated. Correlations that make electrons heavier are left out.", "These are the figures of the magnetic order that is given, and can change much with that order.", "The remaining notes are on the crystal's structure and ground state.", "r²SCAN can give a metal moments that are too large, or that the real one lacks, and can choose the wrong order."], "values": {"plasma_frequency_eV": 2.68, "rms_fermi_velocity_1e5_m_per_s": 4.05, "resistivity_times_mean_free_path_1e-16_ohm_m2": 31.3, "lowest_plasma_frequency_eV": 2.14, "highest_plasma_frequency_eV": 3.44, "resistivity_times_mean_free_path_along_best_axis_1e-16_ohm_m2": 20.1, "resistivity_times_mean_free_path_along_worst_axis_1e-16_ohm_m2": 44.3}, "structure": {"cell": {"a": 4.226, "b": 5.974, "c": 12.667}, "sites": [["Ni", "2a", 0, 0, 0], ["Rh", "4h", 0, 0.2465, 0.5], ["Rh", "8l", 0, 0.2526, 0.1682], ["Ga", "2d", 0.5, 0, 0.5], ["Ga", "4i", 0, 0, 0.3323], ["Ga", "4j", 0.5, 0, 0.1609]], "relaxed_in": "r²SCAN", "starting_structure": "a calculated one from the Alexandria database"}, "ground_state": {"method": "r²SCAN", "program": "dft", "energy_above_hull_meV_per_atom": 0, "magnetic_order": "antiferromagnetic"}, "notes_on_the_results": {"notes": ["The plasma frequency is 3.44 eV along a, 2.26 along b and 2.14 along c, with a root mean square of 2.68. On their own k-mesh, these sums have 0.22 states per eV and atom at the Fermi level.", "The resistivity times λ is 20.1 × 10⁻¹⁶ Ω m² along a, 42.4 along b and 44.3 along c, with a harmonic mean of 31.3."]}, "run_times": {"this_property": ["r²SCAN single point with band energies, 22 runs (24 atoms, 270 k-points, spin-polarised): from 52 s (bands at 54 k-points) to 2.5 min (bands at 291 k-points) on 16 vCPUs (AMD EPYC), summing to 40 min.", "BoltzTraP2, band interpolation and Boltzmann transport, 5 runs (24 atoms, 22 bands): from 5 s (54 irreducible k-points) to 31 s (2,032 irreducible k-points) on 4 vCPUs (Intel Xeon), summing to 59 s.", "Together these used 11 vCPU-hours."]}}